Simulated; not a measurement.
{"formula": "TiFePtZn", "space_group": "F-43m", "property": "altermagnetism and spin splitting", "method": {"name": "r²SCAN", "program": "dft", "known_error": "Its classing of a given order agreed with a second analysis for all 137 antiferromagnets in our tests, so it is as sure as the calculated order and structure."}, "notes": ["The values leave out spin–orbit coupling.", "The remaining notes are on the crystal's structure and ground state.", "r²SCAN puts the magnetic metals Cr, Fe and Co too low in energy beside many of their compounds, so one that has been made can seem unstable, most of all where that element is among its competing phases.", "r²SCAN can give a metal moments that are too large, or that the real one lacks, and can choose the wrong order."], "caution": "The crystal's structure or ground state is in some doubt; see the notes after the results.", "values": {"is_altermagnet": false, "largest_spin_moment_within_a_sphere_μB": 2.67}, "structure": {"cell": {"a": 6.083}, "sites": [["Ti", "4a", 0, 0, 0], ["Fe", "4c", 0.25, 0.25, 0.25], ["Pt", "4d", 0.75, 0.75, 0.75], ["Zn", "4b", 0.5, 0.5, 0.5]], "relaxed_in": "r²SCAN", "starting_structure": "a calculated one from the Open Quantum Materials Database"}, "ground_state": {"method": "r²SCAN", "program": "dft", "energy_above_hull_meV_per_atom": 92, "magnetic_order": "antiferromagnetic"}, "notes_on_the_results": {"notes": ["In the calculated order, spins are opposed in 2/3 of the Fe–Fe pairs at 4.30 Å and in none at 6.08 Å. The real crystal's pattern can be another.", "It isn't an altermagnet, since a translation takes one spin's atoms to the other's, which makes the two spins' bands the same at every k-point. None of the orders that were searched is one.", "The remaining notes are on the crystal's structure and ground state.", "In its magnetic order, a distortion strains the crystal by up to 1.6% and shifts atoms by up to 0.03 Å, which is averaged out in the structure that is given.", "The search for the ground state has two passes, and its times and messages cover both. That descent is used where it ends clearly lower. The competing phases had no such descent, so a magnetic one may have a lower state too, which would raise the crystal against it.", "The filling of the orbitals can lower the symmetry, and so split sites and k-points that would be equivalent. The space group, polarity and names of k-points here are those of the structure with any slight distortion averaged out. To within 0.01 Å, the relaxed atoms themselves have the space group Imm2."]}}